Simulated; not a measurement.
{"formula": "YFe2O4", "space_group": "C2/m", "property": "orbital make-up of the electronic states", "method": {"name": "r²SCAN+U (U = 2.5 eV on Fe), with Löwdin's projections of the states", "program": "our DFT code", "known_error": "In our tests on eleven compounds of Cr to Ni, VASP's U, which acts on other orbitals than our DFT code's, gave the d states 1 to 9 points more of the valence edge, in one made the lowest empty state another band's, and moved the d states' centre up by up to 0.4 eV and the anion's p down by up to 0.6 in the five where those were compared, while another choice of orbitals often changes a share by 10 to 60% of itself."}, "notes": ["Our DFT code projects the states on free atoms' orbitals, made orthogonal by Löwdin's method, and our own script averages over energy, so counts and shares are approximate.", "A shell's centre is the mean energy of the middle 80% of its filled states, over all its element's atoms, and its marks are the means around their 10% and 90% points. Its count includes its share of the bonds, so a formally empty shell has one too.", "What a shell has below the lowest energy that is counted, as in the 2s bands of N, O and F, is left out, so its count can be short.", "Energies are from the Fermi level, and states are counted down to −12 eV. A shell may have gaps between its marks, so its centre is a mean and needn't be a level. Weight in a distant band can pull a mark far out, and the centre too.", "The U lowers the filled states of the shell that it acts on and raises the empty ones, so these figures depend on its size.", "Densities of states are of both spins, and are converged to about 5%, except beside narrow peaks and in dips. Those at the Fermi level are averaged over about 0.1 eV, so beside a steep edge they take in its tail.", "The rest of the states lies in shells that aren't named, such as most elements' outer s, or in no orbital, as between the atoms. Most metals' empty p shells aren't projected on, so their neighbours' counts and shares take in part of that weight.", "The d shell of Y is wide enough to take in part of the neighbours' states, so its weight in the filled states and at the Fermi level can be too high.", "The remaining notes are on the crystal's structure and ground state.", "A real form can lie above another if it is made at high pressure or temperature. DFT can also misrank two forms, as r²SCAN puts rutile above anatase, and hcp Co above bcc.", "r²SCAN+U can choose the wrong magnetic order, or give one to a crystal that really has none.", "With a U, an order of the d orbitals can distort a crystal far more than it really does."], "caution": "The crystal's structure or ground state is in some doubt; see the notes after the results.", "values": {"filled_shells": {"Y 4d": {"electrons_per_atom": 1.2, "centre_eV": -4.98, "lower_mark_eV": -6.6, "upper_mark_eV": -3.5}, "Fe 3d": {"electrons_per_atom": 5.9, "centre_eV": -5.96, "lower_mark_eV": -7.8, "upper_mark_eV": -2.0}, "O 2p": {"electrons_per_atom": 5.1, "centre_eV": -4.65, "lower_mark_eV": -7.1, "upper_mark_eV": -2.8}}, "states_at_the_fermi_level_per_eV_per_atom": 0.16, "mean_states_per_eV_per_atom_in_ranges_from_the_fermi_level": {"−1.5 to 0 eV": 0.095, "−0.3 to 0 eV": 0.17, "0 to 0.3 eV": 0.15, "0 to 1.5 eV": 0.1}, "shares_at_the_fermi_level_percent": {"Fe 3d": 82, "O 2p": 14, "the rest": 4}, "states_at_the_fermi_level_per_eV_per_atom_of_its_element": {"Y 4d": 0.002, "Fe 3d": 0.46, "O 2p": 0.041}}, "structure": {"cell": {"a": 6.093, "b": 3.51, "c": 8.499, "beta": 103.59}, "sites": [["Y", "2a", 0, 0, 0], ["Fe", "4i", 0.2144, 0, 0.6389], ["O", "4i", 0.129, 0, 0.3845], ["O", "4i", 0.2923, 0, 0.8749]], "relaxed_in": "r²SCAN+U (U = 2.5 eV on Fe)", "starting_structure": "a calculated one from the Materials Project"}, "ground_state": {"method": "r²SCAN+U", "program": "our DFT code", "energy_above_hull_meV_per_atom": 62, "magnetic_order": "antiferromagnetic"}, "notes_on_the_results": {"notes": ["Within 1.5 eV of the Fermi level the density of states, per eV and atom and averaged over about 0.1 eV, is highest (0.48) at the upper end of that range. Unaveraged, it is under 0.002, as in a gap or a very light band, from about −1.77 to −0.57 eV.", "The remaining notes are on the crystal's structure and ground state.", "The crystal's structure is within 0.1 Å of space group R-3m.", "The crystal's relaxation began in space group R-3m with 7 atoms in the primitive cell, and didn't keep that symmetry.", "Another structure of this formula, one from the Materials Project in space group P2_1/m, lies 27 meV per atom below the crystal.", "The lowest calculated mixture of competing phases rests on the fitted energy of Fe, with which that metal's compounds are usually off by 0.1 eV for each of its atoms, and seldom by over 0.3. Alloys and other metal-rich compounds of Fe are left out in r²SCAN+U, and one of them might lower the mixture.", "The electrons with a U may settle in several states, and this is the lowest that a search found in this cell.", "The crystal comes out as a metal with its U, which suits insulators: a U favours moments, and an order of charges or orbitals that would open a gap can be missed."]}, "run_times": {"this_property": ["Our DFT code, r²SCAN+U single point with density of states (14 atoms, 600 k-points, 3,971-point k-mesh for the density of states, spin-polarised): 5.5 min on 16 vCPUs (AMD EPYC)."]}}